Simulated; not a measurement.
{"formula": "Rb2BaCdBi2", "space_group": "Pmc2_1", "property": "spin–orbit splittings at the band edges", "method": {"name": "r²SCAN with spin–orbit coupling", "program": "dft", "known_error": "In our tests on 11 semiconductors with no atom heavier than tellurium, r²SCAN's split-off energies were typically 5% under the measured ones (in Carrier and Wei, arXiv:cond-mat/0403409), while its gaps are usually too narrow, and its spin splittings have had only one test against measurement (Sakano et al., arXiv:1205.3005)."}, "notes": ["The bands, and so the gap, were made self-consistent with spin–orbit coupling, with no atom moved.", "The remaining notes are on the crystal's structure and ground state.", "Without spin–orbit coupling, the gap in r²SCAN+rVV10 of a compound of Pb, Bi or Po can be far wider than the real one, as it is in PbTe and Bi₂Te₃."], "structure": {"cell": {"a": 5.21, "b": 10.326, "c": 8.655}, "sites": [["Rb", "2a", 0, 0.1594, 0], ["Rb", "2b", 0.5, 0.0759, 0.3176], ["Ba", "2a", 0, 0.4566, 0.3364], ["Cd", "2b", 0.5, 0.3279, 0.6833], ["Bi", "2a", 0, 0.1899, 0.5936], ["Bi", "2b", 0.5, 0.3907, 0.0497]], "relaxed_in": "r²SCAN+rVV10", "starting_structure": "a calculated one, made by putting other elements into a structure from the Materials Project or the Crystallography Open Database and relaxing it with the learned potential PET-OMat"}, "values": {"r²SCAN_gap_without_the_coupling_eV": 0.12, "r²SCAN_gap_with_the_coupling_eV": 0.0}, "ground_state": {"method": "r²SCAN+rVV10", "program": "dft", "energy_above_hull_meV_per_atom": 0, "magnetic_order": "none"}, "notes_on_the_results": {"notes": ["With the coupling any gap is under 0.05 eV in this functional, so there are no band edges to tell of."]}, "run_times": {"this_property": ["r²SCAN single point, 2 runs (12 atoms): 30 s (24 k-points) and 74 s (90 k-points) on 4 vCPUs (Intel Xeon).", "r²SCAN single point with band energies (12 atoms, 54 k-points, bands at 79 k-points): 15 s on 16 vCPUs (AMD EPYC).", "r²SCAN single point with band energies, 2 runs (12 atoms, 54 k-points): 48 s (bands at 11 k-points) and 71 s (bands at 17 k-points) on 4 vCPUs (Intel Xeon).", "r²SCAN+SOC single point with band energies (12 atoms, 32 k-points, with a search for the band edges over many further k-points): 9.6 min on 16 vCPUs (Intel Xeon).", "Together these used 2.9 vCPU-hours."]}}